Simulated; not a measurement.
{"formula": "SrCaAg2As2", "space_group": "P-3m1", "property": "spin–orbit splittings at the band edges", "method": {"name": "r²SCAN with spin–orbit coupling", "program": "dft", "known_error": "In our tests on 11 semiconductors with no atom heavier than tellurium, r²SCAN's split-off energies were typically 5% under the measured ones (in Carrier and Wei, arXiv:cond-mat/0403409), while its gaps are usually too narrow, and its spin splittings have had only one test against measurement (Sakano et al., arXiv:1205.3005)."}, "notes": ["The bands, and so the gap, were made self-consistent with spin–orbit coupling, with no atom moved.", "The crystal has an inversion, which with time reversal keeps every level twofold, so no band's spins are split."], "caution": "The crystal's structure or ground state is in some doubt; see the notes after the results.", "structure": {"cell": {"a": 4.499, "c": 8.063}, "sites": [["Sr", "1a", 0, 0, 0], ["Ca", "1b", 0, 0, 0.5], ["Ag", "2d", "1/3", "2/3", 0.2707], ["As", "2d", "1/3", "2/3", 0.7408]], "relaxed_in": "r²SCAN", "starting_structure": "a calculated one from the Open Quantum Materials Database"}, "values": {"r²SCAN_gap_without_the_coupling_eV": 0.1, "r²SCAN_gap_with_the_coupling_eV": 0.05, "valence_top_at": "Γ", "conduction_bottom_at": "Γ", "valence_spin_splitting_meV": 0, "valence_spin_splitting_coefficient_α_eV_Å": 0, "conduction_spin_splitting_meV": 0, "conduction_spin_splitting_coefficient_α_eV_Å": 0}, "ground_state": {"method": "r²SCAN", "program": "dft", "energy_above_hull_meV_per_atom": 19, "magnetic_order": "none"}, "notes_on_the_results": {"notes": ["Without the coupling, neither edge is a threefold level that lies clear of the other bands, so no split-off energy is given.", "The remaining notes are on the crystal's structure and ground state.", "In r²SCAN, a gap as narrow as this crystal's is often half the real one, or less."]}, "run_times": {"this_property": ["r²SCAN+SOC single point with band energies (6 atoms, 243 k-points, with a search for the band edges over many further k-points): 11 s on 16 vCPUs (AMD EPYC)."]}}